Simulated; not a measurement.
{"material": "amorphous In₀.₈Mg₀.₂O₁.₄ on monolayer WSe₂", "family": "amorphous insulators on monolayer channels", "design": {"channel": "WSe2", "host": "In", "guest": "Mg", "share": 0.2, "nitrogen": 0}, "what": "one cell of amorphous In₀.₈Mg₀.₂O₁.₄", "formula": "In40Mg10O70", "method": "Quenched from the melt with the learned potential PET-MAD, which also gave the vibrations, and relaxed with its cell in r²SCAN (our DFT code). The gap with vibrations is from one snapshot, so its difference from the gap at rest is noisy. A gap is at Γ. It passes over one filled level for every 20 anions, and up to as many empty ones that are spread over fewer than ten atoms. The optical permittivity is from r²SCAN in VASP.", "check_against_measurements": {"summary": "This method failed its check, against 20 barriers for holes by photoemission on MoS₂ and WS₂ of one or more layers. A change of insulator was 1.31 eV off (root mean square), where 0.5 was allowed and predicting no change gives 1.28. The values were 1.0 eV off, and the worst, one each of TiO₂ and ZnO, 2.5 eV. Three changes of channel on silica were 0.95 eV off, against 0.57. Six conduction edges by internal photoemission were from 0.4 eV too low to 1.4 eV too high. These figures are from before hydrogen was tethered to the anions in the melt. The channel's gap, which the barrier for electrons subtracts, is unchecked, as are the density, the permittivity and the bonds.", "properties": {}}, "caveats": ["By our own rule, a cell is partly crystallised if its cations' strongest Bragg peak is over half a perfect crystal's. Glassy ones have 0.15 to 0.4 of it, and some lie between.", "The hybrid's gaps of these glasses can miss those of real films by about 2 eV either way. Silica's is 9.9 eV against a measured 8.9 (Afanas'ev and Stesmans, 2000)."], "quench_ps": 14.7, "partly_crystallised": false, "density_g_cm3": 6.165, "optical_permittivity_zz": 4.214, "gap_ev": {"r2scan": 1.378, "hse06": 2.344, "dielectric_dependent_pbe0": 2.948, "dielectric_dependent_pbe0_with_vibrations": 2.806}, "cations": {"In": {"anions_around": 5.45, "median_bond_angstrom": 2.164}, "Mg": {"anions_around": 4.7, "median_bond_angstrom": 2.024}}, "largest_force_left_ev_angstrom": 0.036, "structure_from_learned_potential": {"lattice_angstrom": [[11.728, 0.0, 0.0], [0.0, 11.728, 0.0], [0.0, 0.0, 11.728]], "sites_fractional": [["O", 0.0463, 0.9052, 0.7174], ["O", 0.6851, 0.2962, 0.4884], ["O", 0.9667, 0.6572, 0.2711], ["O", 0.2211, 0.1784, 0.9256], ["In", 0.6581, 0.2263, 0.1011], ["O", 0.8979, 0.2939, 0.6351], ["In", 0.4653, 0.0663, 0.5748], ["O", 0.4481, 0.7248, 0.9625], ["In", 0.4386, 0.8594, 0.8345], ["O", 0.349, 0.4048, 0.9295], ["O", 0.6381, 0.8887, 0.2829], ["O", 0.2501, 0.3066, 0.7085], ["In", 0.7377, 0.7505, 0.235], ["O", 0.9952, 0.705, 0.8302], ["In", 0.1161, 0.6447, 0.1691], ["O", 0.4151, 0.0372, 0.8885], ["In", 0.7993, 0.4417, 0.6077], ["In", 0.0681, 0.5447, 0.8456], ["In", 0.1154, 0.0116, 0.5869], ["In", 0.2991, 0.7964, 0.6242], ["Mg", 0.1215, 0.8975, 0.1259], ["Mg", 0.8781, 0.5208, 0.3], ["In", 0.2514, 0.3981, 0.2402], ["In", 0.5474, 0.5247, 0.2476], ["O", 0.1417, 0.815, 0.2684], ["In", 0.2806, 0.8968, 0.3412], ["Mg", 0.5905, 0.9952, 0.1696], ["O", 0.9877, 0.9515, 0.4699], ["In", 0.2639, 0.2571, 0.5226], ["O", 0.4384, 0.2273, 0.4781], ["O", 0.4436, 0.9398, 0.1239], ["In", 0.5548, 0.365, 0.8098], ["O", 0.8762, 0.4614, 0.1498], ["O", 0.0236, 0.3668, 0.8686], ["Mg", 0.3305, 0.5953, 0.4103], ["O", 0.3512, 0.6372, 0.5747], ["In", 0.9417, 0.252, 0.4624], ["In", 0.8857, 0.9895, 0.7644], ["O", 0.2707, 0.826, 0.7912], ["O", 0.0241, 0.0305, 0.1506], ["O", 0.0052, 0.1354, 0.7783], ["O", 0.5938, 0.7444, 0.5286], ["In", 0.1839, 0.3475, 0.9708], ["In", 0.6072, 0.6678, 0.9066], ["O", 0.7203, 0.3463, 0.7443], ["O", 0.4165, 0.0032, 0.4026], ["O", 0.811, 0.8663, 0.6552], ["O", 0.3846, 0.4765, 0.153], ["O", 0.24, 0.5889, 0.8156], ["O", 0.0818, 0.4789, 0.67], ["O", 0.6109, 0.3928, 0.1501], ["In", 0.2857, 0.4882, 0.6787], ["Mg", 0.4549, 0.3542, 0.0521], ["O", 0.4648, 0.4441, 0.6734], ["O", 0.823, 0.7948, 0.4033], ["O", 0.0931, 0.1925, 0.543], ["O", 0.2523, 0.247, 0.3386], ["O", 0.7606, 0.1176, 0.7724], ["O", 0.7792, 0.3197, 0.9948], ["Mg", 0.7079, 0.1841, 0.3588], ["In", 0.7345, 0.4825, 0.0417], ["In", 0.081, 0.5206, 0.4891], ["Mg", 0.1314, 0.8235, 0.8787], ["O", 0.55, 0.2455, 0.947], ["In", 0.3208, 0.58, 0.9792], ["O", 0.5849, 0.4932, 0.9336], ["In", 0.07, 0.0766, 0.9402], ["O", 0.9988, 0.2574, 0.3014], ["O", 0.5863, 0.6706, 0.1534], ["O", 0.0633, 0.7642, 0.0389], ["O", 0.1847, 0.5461, 0.3175], ["O", 0.8152, 0.1269, 0.4792], ["O", 0.2778, 0.696, 0.1087], ["O", 0.1398, 0.5219, 0.0198], ["Mg", 0.5183, 0.6142, 0.6209], ["O", 0.6118, 0.9123, 0.8284], ["In", 0.599, 0.0833, 0.8681], ["In", 0.4339, 0.7662, 0.1451], ["In", 0.8527, 0.0305, 0.0943], ["In", 0.7382, 0.6569, 0.4869], ["O", 0.457, 0.4873, 0.3901], ["O", 0.2844, 0.0931, 0.6253], ["O", 0.9234, 0.442, 0.4464], ["In", 0.0683, 0.295, 0.7033], ["In", 0.4083, 0.1553, 0.2977], ["O", 0.581, 0.1435, 0.2562], ["In", 0.5334, 0.3809, 0.5109], ["O", 0.937, 0.1752, 0.0003], ["In", 0.5333, 0.8651, 0.4195], ["O", 0.3983, 0.7573, 0.3368], ["O", 0.5533, 0.7097, 0.7493], ["O", 0.77, 0.6475, 0.9736], ["In", 0.3312, 0.0598, 0.0472], ["In", 0.9577, 0.7482, 0.6599], ["O", 0.4483, 0.8979, 0.6422], ["In", 0.8066, 0.9517, 0.4895], ["O", 0.8228, 0.8533, 0.1239], ["O", 0.7233, 0.5882, 0.3193], ["Mg", 0.735, 0.2027, 0.6238], ["O", 0.0649, 0.6939, 0.5251], ["O", 0.2429, 0.4375, 0.5065], ["Mg", 0.6224, 0.8507, 0.6679], ["O", 0.5116, 0.178, 0.7191], ["In", 0.1223, 0.1506, 0.2418], ["O", 0.1302, 0.3036, 0.1338], ["O", 0.6786, 0.0571, 0.0382], ["O", 0.6461, 0.5185, 0.5577], ["In", 0.0101, 0.7934, 0.3843], ["O", 0.3824, 0.2156, 0.1287], ["In", 0.3364, 0.1646, 0.785], ["In", 0.8978, 0.7694, 0.9844], ["O", 0.9236, 0.9448, 0.9311], ["O", 0.2524, 0.0324, 0.2236], ["O", 0.8474, 0.6136, 0.6203], ["In", 0.857, 0.2575, 0.8498], ["O", 0.1896, 0.9543, 0.9836], ["O", 0.8, 0.1793, 0.2075], ["O", 0.2126, 0.8865, 0.5037], ["O", 0.6303, 0.985, 0.5344], ["In", 0.9269, 0.2959, 0.1356]]}, "structure_after_r2scan": {"lattice_angstrom": [[11.801, -0.305, -0.178], [-0.305, 11.694, 0.065], [-0.178, 0.065, 11.634]], "sites_fractional": [["O", 0.0502, 0.9138, 0.7234], ["O", 0.6721, 0.2703, 0.4843], ["O", 0.014, 0.6214, 0.3448], ["O", 0.2266, 0.1645, 0.941], ["In", 0.6475, 0.2312, 0.101], ["O", 0.8831, 0.2665, 0.6318], ["In", 0.4598, 0.0691, 0.5763], ["O", 0.4384, 0.7255, 0.9551], ["In", 0.4397, 0.8497, 0.8132], ["O", 0.3392, 0.4154, 0.9247], ["O", 0.655, 0.9108, 0.3143], ["O", 0.2432, 0.3067, 0.7159], ["In", 0.7329, 0.7688, 0.2388], ["O", 0.0005, 0.7085, 0.8392], ["In", 0.1176, 0.6276, 0.1765], ["O", 0.4083, 0.0252, 0.889], ["In", 0.8259, 0.4387, 0.617], ["In", 0.0574, 0.5398, 0.8391], ["In", 0.125, 0.0109, 0.5867], ["In", 0.2813, 0.7799, 0.6002], ["Mg", 0.0911, 0.8758, 0.1261], ["Mg", 0.8815, 0.5188, 0.306], ["In", 0.2781, 0.3985, 0.2261], ["In", 0.5599, 0.5331, 0.2434], ["O", 0.1494, 0.8171, 0.2688], ["In", 0.2966, 0.9063, 0.3198], ["Mg", 0.5795, 0.9901, 0.1805], ["O", 0.9871, 0.939, 0.4872], ["In", 0.2568, 0.2644, 0.5244], ["O", 0.4283, 0.234, 0.4852], ["O", 0.4283, 0.9199, 0.1462], ["In", 0.5747, 0.3629, 0.8043], ["O", 0.8929, 0.4708, 0.1506], ["O", 0.0245, 0.3569, 0.8694], ["Mg", 0.3433, 0.5913, 0.4075], ["O", 0.3672, 0.6314, 0.573], ["In", 0.9385, 0.2447, 0.4579], ["In", 0.8826, 0.9979, 0.7609], ["O", 0.2726, 0.8248, 0.769], ["O", 0.0235, 0.0256, 0.1469], ["O", 0.0062, 0.1327, 0.7868], ["O", 0.6164, 0.7463, 0.5277], ["In", 0.1828, 0.3412, 0.9672], ["In", 0.5946, 0.6644, 0.9181], ["O", 0.7472, 0.3814, 0.7695], ["O", 0.4269, 0.0124, 0.3978], ["O", 0.8124, 0.8688, 0.6533], ["O", 0.4045, 0.5334, 0.1326], ["O", 0.2259, 0.5861, 0.7961], ["O", 0.0222, 0.4663, 0.6699], ["O", 0.6236, 0.4042, 0.1502], ["In", 0.304, 0.4851, 0.6835], ["Mg", 0.4667, 0.3924, 0.039], ["O", 0.4766, 0.4415, 0.6715], ["O", 0.8428, 0.7878, 0.3897], ["O", 0.0893, 0.189, 0.5458], ["O", 0.2465, 0.2485, 0.3437], ["O", 0.7544, 0.1205, 0.7763], ["O", 0.7798, 0.3187, 0.0012], ["Mg", 0.7002, 0.1715, 0.3509], ["In", 0.7469, 0.4837, 0.0385], ["In", 0.0651, 0.5318, 0.5007], ["Mg", 0.1363, 0.8307, 0.8498], ["O", 0.5402, 0.2491, 0.9465], ["In", 0.3028, 0.5899, 0.967], ["O", 0.5809, 0.4876, 0.9357], ["In", 0.0619, 0.0728, 0.9526], ["O", 0.9993, 0.2483, 0.2986], ["O", 0.5886, 0.6922, 0.1531], ["O", 0.0014, 0.7344, 0.1042], ["O", 0.2202, 0.5407, 0.2957], ["O", 0.816, 0.1113, 0.4574], ["O", 0.2503, 0.7177, 0.0841], ["O", 0.1343, 0.5198, 0.0115], ["Mg", 0.5346, 0.6124, 0.6193], ["O", 0.6049, 0.9185, 0.8212], ["In", 0.593, 0.0845, 0.8708], ["In", 0.4169, 0.7378, 0.1468], ["In", 0.8403, 0.0369, 0.0948], ["In", 0.7478, 0.6519, 0.4791], ["O", 0.4665, 0.4851, 0.3846], ["O", 0.2863, 0.0945, 0.6326], ["O", 0.9111, 0.4264, 0.4489], ["In", 0.0589, 0.2877, 0.7006], ["In", 0.4053, 0.1742, 0.3002], ["O", 0.5675, 0.1453, 0.2457], ["In", 0.5449, 0.3776, 0.5078], ["O", 0.9315, 0.174, 0.0045], ["In", 0.5278, 0.8676, 0.4369], ["O", 0.4007, 0.7563, 0.3407], ["O", 0.5594, 0.709, 0.7513], ["O", 0.7636, 0.6446, 0.9611], ["In", 0.3185, 0.016, 0.0393], ["In", 0.9627, 0.7614, 0.6634], ["O", 0.445, 0.8846, 0.6117], ["In", 0.8032, 0.9384, 0.4727], ["O", 0.7992, 0.8628, 0.1094], ["O", 0.7314, 0.5914, 0.3086], ["Mg", 0.7298, 0.161, 0.6012], ["O", 0.1035, 0.7047, 0.5619], ["O", 0.2198, 0.4438, 0.5213], ["Mg", 0.6344, 0.8538, 0.6698], ["O", 0.5072, 0.1809, 0.7256], ["In", 0.1246, 0.1541, 0.2357], ["O", 0.1299, 0.3055, 0.1304], ["O", 0.6612, 0.0571, 0.0423], ["O", 0.6649, 0.5113, 0.5617], ["In", 0.0405, 0.7944, 0.4039], ["O", 0.3923, 0.2922, 0.1611], ["In", 0.336, 0.1681, 0.7952], ["In", 0.8868, 0.772, 0.9804], ["O", 0.9144, 0.9439, 0.9284], ["O", 0.2674, 0.0562, 0.2093], ["O", 0.8759, 0.6205, 0.5956], ["In", 0.8552, 0.2596, 0.8531], ["O", 0.1642, 0.931, 0.9826], ["O", 0.7926, 0.18, 0.2053], ["O", 0.2147, 0.8988, 0.4827], ["O", 0.6364, 0.0034, 0.5573], ["In", 0.9276, 0.2997, 0.1382]]}, "run_times": ["r²SCAN and HSE06 on the channel in our DFT code, 2 runs (3 to 12 atoms): 24 to 45 s each on 16 vCPUs (AMD EPYC, Intel Xeon).", "melt, quench and vibrations of the glass with PET-MAD, 6 runs (120 atoms): 2,416 to 3,695 s each on 4 vCPUs (AMD EPYC).", "r²SCAN relaxation of the glass in our DFT code, 6 runs (120 atoms): 203 to 522 s each on 16 vCPUs (AMD EPYC).", "levels of the glass in our DFT code, once with HSE06 and twice with dielectric-dependent PBE0, 6 runs (120 atoms): 329 to 524 s each on 16 vCPUs (AMD EPYC).", "melt and quench of the film with PET-MAD, 16 runs (156 atoms): 2,394 to 3,899 s each on 4 vCPUs (AMD EPYC).", "relaxation of the sheet on the film with PET-MAD and D3, 16 runs (192 atoms): 492 to 819 s each on 4 vCPUs (AMD EPYC).", "r²SCAN+rVV10 relaxation of the stack in our DFT code, 16 runs (192 atoms): 117 to 301 s each on 16 vCPUs (AMD EPYC, Intel Xeon)."]}